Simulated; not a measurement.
{"material": "amorphous SiO₂/largely crystalline HfO₂ with an oxide layer of 75% Dy and 25% Cs", "family": "dipole layers between amorphous silica and largely crystalline hafnia", "design": {"dopant": "Dy", "codopant": "Cs", "share": 25}, "added_cations_1e14_per_cm2": {"Cs": 1.81, "Dy": 5.44}, "method": "Learned potentials made this structure. NEP89 quenched the two films, and PET-MAD relaxed them, and then, with every mass set to 25 u, melted the middle of the stack at 5000 K, held it at 3200 K for 4.5 ps, cooled it to 1400 K in 9 ps and then to 100 K, and relaxed it. r²SCAN in our DFT code at 500 eV (PAW, Γ point, dipole correction) then relaxed it for up to 12 steps, towards 0.12 eV/Å. Atoms tagged 0 stayed where the potentials put them, and those tagged 2 moved as one body. The undoped stacks' and crystalline oxides' values were calculated beforehand in our DFT code, with the same PAW files. A threshold shift is the vacuum step of a blank, which is the same stack with a layer of HfO₂, less this stack's. The learned potential is poor for open 4f shells, so it melted Y in place of Dy, and only the DFT relaxation tells the two apart. There Dy is trivalent, with its 4f electrons held in the core, so their levels are left out of the gap.", "check_against_measurements": "This method missed its check: for six elements, differences between mean shifts were 0.32 V off, where 0.25 was allowed and predicting no change gives 0.44. That supports a large change's direction, and not its size. The other quantities are unchecked. No measured shift was compared for Cs. Measured with Dy alone, in other stacks: about −0.25 V from a 1 nm cap, of which an unknown share reached the interface (Van Elshocht et al., Journal of Vacuum Science and Technology B 27, 209, 2009).", "limits": "There is no silicon channel, gate metal or fixed charge, and the layer was put at the interface by hand. The potentials have no explicit long-range electrostatics. PET-MAD's energies favour large dipoles more than r²SCAN's do, so it probably exaggerates differences between layers. The slab's free faces can set its gap. The melt's height is fixed by an assumed volume for each oxide, which the added thickness mostly repeats.", "note": "This is one small glass. Its step scatters from glass to glass by 0.6 to 1.2 V, depending on the layer, so only the mean of many is a prediction. A state's shares are as our DFT code divides it among the atoms, and another division would give other shares.", "caution": "Some of these results are doubtful; see the notes after them.", "zero_of_the_shifts": "The blank only adds HfO₂ to HfO₂, which should shift nothing, yet its vacuum step lies 0.26 ± 0.05 V from that of the stack with no layer, for an unknown cause. So the zero of these shifts is unsure by about that much, and those from the blank were mostly more negative than the measured ones.", "threshold_shift_of_all_cells_V": {"mean": -0.76, "standard_error": 0.079, "cells": 125, "mean_from_the_stack_with_no_layer": -0.489}, "r2SCAN": {"vacuum_step_hafnia_less_silica_eV": -1.157, "slab_gap_eV": 4.432, "highest_filled_state_shares": {"O": 0.95, "Si": 0.0, "Hf": 0.04, "Dy": 0.0, "Cs": 0.0}, "lowest_empty_state_shares": {"O": 0.56, "Si": 0.02, "Hf": 0.2, "Dy": 0.12, "Cs": 0.1}, "threshold_shift_V": -0.435, "largest_force_left_eV_per_angstrom": 0.054, "dopants": {"Cs": {"effective_coordination_number": 5.99, "oxygen_bond_angstrom": 3.15, "share_of_its_oxygens_on_Si": 0.69, "share_of_its_oxygens_on_Hf": 0.31}, "Dy": {"effective_coordination_number": 4.8, "oxygen_bond_angstrom": 2.234, "share_of_its_oxygens_on_Si": 0.38, "share_of_its_oxygens_on_Hf": 0.57}}, "Si_O_Si_bridges": 44, "oxygens_on_one_Si": 8, "O_O_bonds": 0}, "structure_from_the_learned_potentials": {"cell_angstrom": [10.5, 10.5, 29.0], "elements": "O O O Si O Si O Si O O O Si Si O Si O Si O O Si O O O Si Si O O O Si Si O Si O Si O Si O Si O Si O O Si O Si O O O O Si O O O O O O O O O O Si O Si O Si O O O O O Si O O O O O Hf O Hf Hf Hf Hf O O O O Hf O O Hf O O Hf O O Hf O O Hf O O O Hf O O O O Hf O Hf Hf O O O Hf O Hf O Hf O Hf O O Hf O O O O O O O O O O Hf Hf O Hf O Hf O O Hf O O O Dy Cs Cs O Dy O Dy Dy O O O O Dy Dy O O", "tags": "000101100101110000010110110111000110101010011011010010101100001101010001111121112211212122222212221121112121221222111212111222212112112122122112111111111111111111", "positions_angstrom": [[5.747, 2.725, 7.4], [1.735, 3.892, 5.432], [0.318, 4.396, 7.578], [6.352, 2.874, 8.921], [6.294, 5.914, 7.261], [4.795, 3.37, 11.606], [1.302, 4.041, 9.935], [0.259, 4.372, 5.951], [9.318, 0.576, 5.17], [8.112, 5.657, 12.169], [5.131, 6.697, 5.165], [9.593, 9.239, 10.792], [0.473, 5.108, 9.055], [0.962, 2.315, 11.848], [8.843, 1.992, 5.83], [10.344, 5.91, 5.548], [7.461, 5.685, 8.363], [9.013, 8.357, 5.81], [1.593, 8.544, 7.534], [6.701, 10.414, 10.331], [6.5, 4.325, 5.21], [5.649, 9.276, 9.645], [10.108, 10.371, 11.895], [5.953, 2.95, 5.812], [1.546, 8.089, 9.068], [9.232, 7.775, 11.369], [3.918, 0.04, 8.397], [9.66, 5.463, 9.945], [0.483, 5.375, 13.93], [4.289, 9.0, 8.757], [9.634, 3.344, 5.34], [9.035, 6.769, 6.012], [1.346, 0.962, 8.203], [1.626, 3.795, 11.5], [4.831, 1.887, 12.248], [6.416, 5.857, 5.631], [0.39, 8.925, 9.834], [2.049, 9.017, 6.052], [6.718, 1.357, 9.509], [10.226, 0.905, 8.233], [7.353, 6.517, 9.764], [4.352, 7.884, 7.504], [3.193, 3.701, 6.16], [1.321, 6.497, 9.026], [8.617, 6.343, 10.853], [0.735, 9.336, 5.194], [3.054, 8.403, 9.688], [5.767, 4.289, 12.465], [9.304, 1.963, 7.399], [5.789, 0.974, 13.217], [8.743, 6.346, 7.585], [9.842, 10.011, 7.507], [1.063, 5.037, 12.415], [4.4, 3.028, 5.247], [8.184, 9.753, 10.139], [3.531, 5.275, 6.641], [5.259, 3.411, 10.005], [3.231, 3.831, 11.662], [7.236, 1.981, 5.495], [2.794, 10.474, 6.159], [9.833, 9.723, 5.906], [7.792, 6.409, 5.057], [10.104, 1.481, 11.369], [8.835, 2.309, 11.788], [3.943, 6.858, 6.267], [9.971, 1.222, 9.772], [7.516, 4.09, 8.68], [0.314, 6.93, 14.451], [2.828, 7.73, 5.454], [3.059, 2.506, 7.282], [2.815, 0.906, 7.512], [6.37, 10.467, 11.953], [2.162, 2.542, 20.242], [5.778, 2.563, 20.253], [2.099, 5.223, 20.07], [7.274, 7.779, 18.306], [0.424, 5.455, 23.513], [4.0, 2.754, 18.48], [9.198, 3.786, 18.548], [0.413, 1.124, 19.811], [2.175, 8.119, 22.408], [7.423, 5.456, 23.513], [7.028, 1.762, 13.971], [2.255, 0.063, 19.894], [7.424, 6.708, 21.929], [5.658, 0.014, 20.117], [9.173, 8.119, 22.411], [5.82, 2.735, 16.572], [7.421, 3.984, 22.125], [5.67, 2.868, 22.415], [0.422, 9.234, 22.125], [9.172, 4.308, 23.94], [7.424, 0.203, 23.519], [7.421, 1.457, 21.937], [9.903, 0.922, 15.31], [0.423, 0.202, 23.519], [5.678, 9.556, 23.94], [2.173, 4.306, 23.943], [2.138, 3.719, 18.458], [0.523, 7.631, 18.262], [7.426, 9.237, 22.122], [5.47, 5.309, 19.66], [7.358, 6.395, 19.768], [9.192, 2.553, 20.301], [5.668, 1.5, 23.891], [1.923, 8.752, 16.374], [2.171, 6.748, 23.881], [0.412, 6.372, 19.841], [5.673, 6.751, 23.883], [3.922, 5.455, 23.511], [5.904, 3.618, 18.446], [3.92, 3.982, 22.123], [9.171, 9.554, 23.943], [9.174, 1.498, 23.891], [2.131, 9.102, 18.428], [9.15, 7.801, 20.176], [5.666, 9.089, 18.698], [2.17, 1.496, 23.894], [9.137, 9.026, 18.437], [5.67, 4.31, 23.937], [3.936, 1.241, 19.841], [0.359, 2.502, 18.343], [9.148, 10.493, 20.007], [2.171, 2.865, 22.418], [0.423, 6.707, 21.928], [3.923, 6.708, 21.928], [2.175, 9.553, 23.938], [1.541, 4.8, 15.047], [9.175, 6.749, 23.885], [0.372, 10.218, 18.238], [5.674, 7.811, 20.297], [0.423, 1.455, 21.936], [2.151, 7.846, 20.21], [4.89, 0.412, 14.447], [9.171, 2.867, 22.417], [3.762, 6.422, 19.692], [3.92, 1.456, 21.936], [5.676, 8.119, 22.409], [9.188, 5.287, 19.988], [3.925, 0.203, 23.518], [3.928, 9.235, 22.124], [0.424, 5.008, 17.965], [7.465, 1.083, 19.903], [0.423, 3.982, 22.126], [8.936, 3.312, 16.531], [4.107, 0.024, 18.006], [7.87, 3.685, 12.987], [5.052, 7.048, 11.873], [7.78, 6.349, 15.585], [3.17, 5.439, 17.824], [0.332, 2.873, 15.642], [7.566, 2.393, 18.407], [7.779, 1.523, 16.186], [0.154, 9.365, 15.222], [2.291, 2.628, 16.592], [3.962, 7.961, 18.324], [9.71, 4.362, 14.135], [9.147, 8.758, 16.451], [4.09, 1.496, 16.283], [1.606, 6.453, 16.528], [7.347, 10.327, 18.082], [7.459, 4.975, 18.213]]}, "structure_after_r2SCAN": {"cell_angstrom": [10.5, 10.5, 29.0], "elements": "O O O Si O Si O Si O O O Si Si O Si O Si O O Si O O O Si Si O O O Si Si O Si O Si O Si O Si O Si O O Si O Si O O O O Si O O O O O O O O O O Si O Si O Si O O O O O Si O O O O O Hf O Hf Hf Hf Hf O O O O Hf O O Hf O O Hf O O Hf O O Hf O O O Hf O O O O Hf O Hf Hf O O O Hf O Hf O Hf O Hf O O Hf O O O O O O O O O O Hf Hf O Hf O Hf O O Hf O O O Dy Cs Cs O Dy O Dy Dy O O O O Dy Dy O O", "tags": "000101100101110000010110110111000110101010011011010010101100001101010001111121112211212122222212221121112121221222111212111222212112112122122112111111111111111111", "positions_angstrom": [[5.747, 2.725, 7.4], [1.735, 3.892, 5.432], [0.318, 4.396, 7.578], [6.404, 2.824, 8.897], [6.294, 5.914, 7.261], [4.771, 3.147, 11.574], [1.29, 3.836, 9.82], [0.259, 4.372, 5.951], [9.318, 0.576, 5.17], [8.096, 5.391, 12.098], [5.131, 6.697, 5.165], [9.579, 9.06, 10.729], [0.53, 5.038, 9.055], [0.921, 2.112, 11.828], [8.843, 1.992, 5.83], [10.344, 5.91, 5.548], [7.461, 5.685, 8.363], [9.013, 8.357, 5.81], [1.593, 8.544, 7.534], [6.794, 10.283, 10.108], [6.5, 4.325, 5.21], [5.732, 9.195, 9.431], [10.068, 10.198, 11.815], [5.953, 2.95, 5.812], [1.598, 7.992, 9.044], [9.156, 7.654, 11.412], [3.918, 0.04, 8.397], [9.723, 5.444, 9.92], [0.436, 4.968, 13.704], [4.29, 8.994, 8.716], [9.634, 3.344, 5.34], [9.035, 6.769, 6.012], [1.346, 0.962, 8.203], [1.606, 3.552, 11.375], [4.825, 1.61, 12.08], [6.416, 5.857, 5.631], [0.393, 8.715, 9.831], [2.049, 9.017, 6.052], [6.814, 1.277, 9.382], [10.226, 0.905, 8.233], [7.364, 6.464, 9.784], [4.352, 7.884, 7.504], [3.193, 3.701, 6.16], [1.461, 6.382, 9.01], [8.62, 6.199, 10.862], [0.735, 9.336, 5.194], [3.082, 8.385, 9.673], [5.659, 4.053, 12.533], [9.304, 1.963, 7.399], [5.78, 0.602, 12.947], [8.743, 6.346, 7.585], [9.842, 10.011, 7.507], [0.99, 4.83, 12.173], [4.4, 3.028, 5.247], [8.263, 9.599, 9.934], [3.531, 5.275, 6.641], [5.324, 3.293, 10.014], [3.198, 3.551, 11.57], [7.236, 1.981, 5.495], [2.794, 10.474, 6.159], [9.833, 9.723, 5.906], [7.792, 6.409, 5.057], [10.053, 1.301, 11.351], [8.768, 2.104, 11.756], [3.943, 6.858, 6.267], [9.948, 1.161, 9.756], [7.516, 4.09, 8.68], [0.286, 6.474, 14.291], [2.828, 7.73, 5.454], [3.059, 2.506, 7.282], [2.815, 0.906, 7.512], [6.429, 10.209, 11.699], [2.016, 1.704, 19.76], [5.653, 1.694, 19.766], [1.979, 4.392, 19.602], [7.163, 6.978, 17.869], [0.29, 4.555, 23.034], [3.869, 1.898, 18.018], [9.077, 2.99, 18.066], [0.271, 0.329, 19.318], [2.042, 7.219, 21.929], [7.289, 4.556, 23.034], [6.989, 1.361, 13.727], [2.104, -0.755, 19.473], [7.291, 5.808, 21.45], [5.508, -0.85, 19.696], [9.04, 7.219, 21.932], [5.687, 1.962, 16.15], [7.288, 3.084, 21.646], [5.537, 1.968, 21.936], [0.289, 8.334, 21.646], [9.038, 3.408, 23.461], [7.291, -0.697, 23.04], [7.288, 0.557, 21.458], [9.85, 0.312, 14.904], [0.29, -0.698, 23.04], [5.544, 8.656, 23.462], [2.04, 3.405, 23.464], [2.027, 2.905, 18.004], [0.376, 6.865, 17.774], [7.292, 8.336, 21.643], [5.366, 4.454, 19.246], [7.237, 5.555, 19.301], [9.073, 1.704, 19.814], [5.535, 0.6, 23.413], [1.959, 8.066, 15.995], [2.038, 5.848, 23.402], [0.29, 5.549, 19.347], [5.54, 5.85, 23.404], [3.788, 4.555, 23.032], [5.778, 2.808, 17.985], [3.786, 3.082, 21.644], [9.038, 8.654, 23.464], [9.041, 0.598, 23.413], [2.031, 8.32, 18.028], [9.033, 6.947, 19.715], [5.523, 8.265, 18.26], [2.037, 0.595, 23.415], [8.998, 8.231, 18.011], [5.537, 3.41, 23.458], [3.807, 0.394, 19.382], [0.231, 1.712, 17.837], [9.022, 9.665, 19.518], [2.038, 1.965, 21.939], [0.289, 5.807, 21.449], [3.79, 5.808, 21.449], [2.042, 8.653, 23.46], [1.554, 4.26, 14.667], [9.042, 5.848, 23.406], [0.26, 9.437, 17.725], [5.527, 6.941, 19.817], [0.289, 0.555, 21.457], [2.017, 6.991, 19.735], [4.922, -0.186, 14.061], [9.038, 1.967, 21.938], [3.667, 5.57, 19.246], [3.787, 0.556, 21.457], [5.542, 7.219, 21.93], [9.073, 4.451, 19.507], [3.792, -0.698, 23.04], [3.794, 8.335, 21.646], [0.359, 4.232, 17.497], [7.315, 0.256, 19.416], [0.29, 3.082, 21.647], [8.796, 2.608, 16.045], [3.96, -0.804, 17.592], [7.76, 3.404, 12.988], [5.063, 6.936, 11.822], [7.556, 5.89, 15.222], [3.17, 4.57, 17.409], [0.238, 2.277, 15.175], [7.465, 1.596, 17.931], [7.744, 0.757, 15.753], [0.107, 8.746, 15.023], [2.182, 1.92, 16.097], [3.821, 7.106, 17.848], [9.675, 3.976, 13.922], [8.894, 8.214, 16.02], [3.961, 0.742, 15.897], [1.709, 5.774, 16.194], [7.159, 9.525, 17.674], [7.324, 4.179, 17.74]]}, "notes_on_the_results": {"known_limit": "Where our DFT code holds a lanthanide's 4f shell in the core, it uses pslibrary's PAW files with an added f projector. That projector was set by agreement with VASP, so a repeat in VASP isn't wholly independent. "}, "run_times": ["melt and quench of 2 cells with the learned potential PET-MAD, 64 runs (162 atoms): 1,912 to 5,877 s each on 4 vCPUs (AMD EPYC, Intel Xeon).", "r²SCAN relaxation in our DFT code, 126 runs (162 atoms): 134 to 1,678 s each on 16 vCPUs (AMD EPYC, Intel Xeon).", "HSE06 single point in our DFT code, 4 runs (162 atoms): 499 to 772 s each on 16 vCPUs (AMD EPYC)."]}